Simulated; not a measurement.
{"material": "amorphous SiO₂/largely crystalline HfO₂ with an oxide layer of 50% Ba and 50% Sr", "family": "dipole layers between amorphous silica and largely crystalline hafnia", "design": {"dopant": "Ba", "codopant": "Sr", "share": 50}, "added_cations_1e14_per_cm2": {"Ba": 3.63, "Sr": 3.63}, "method": "Learned potentials made this structure. NEP89 quenched the two films, and PET-MAD relaxed them, and then, with every mass set to 25 u, melted the middle of the stack at 5000 K, held it at 3200 K for 4.5 ps, cooled it to 1400 K in 9 ps and then to 100 K, and relaxed it. r²SCAN at 500 eV (PAW, Γ point, dipole correction) then relaxed it for up to 12 steps, towards 0.12 eV/Å. Atoms tagged 0 stayed where the potentials put them, and those tagged 2 moved as one body. The undoped stacks' and crystalline oxides' values were calculated beforehand in the DFT code, with the same PAW files. A threshold shift is the vacuum step of a blank, which is the same stack with a layer of HfO₂, less this stack's.", "check_against_measurements": "This method missed its check: for six elements, differences between mean shifts were 0.32 V off, where 0.25 was allowed and predicting no change gives 0.44. That supports a large change's direction, and not its size. The other quantities are unchecked. No measured shift was compared for Ba. Measured with Sr alone, in other stacks: the most negative of five caps of unknown dose (Kirsch et al., Applied Physics Letters, 2008), whose shifts were 0.25 to 0.6 V in size (Sivasubramani et al., VLSI Symposium 2007).", "limits": "There is no silicon channel, gate metal or fixed charge, and the layer was put at the interface by hand. The potentials have no explicit long-range electrostatics. PET-MAD's energies favour large dipoles more than r²SCAN's do, so it probably exaggerates differences between layers. The slab's free faces can set its gap. The melt's height is fixed by an assumed volume for each oxide, which the added thickness mostly repeats.", "note": "This is one small glass. Its step scatters from glass to glass by 0.6 to 1.2 V, depending on the layer, so only the mean of many is a prediction. A state's shares are as the DFT code divides it among the atoms, and another division would give other shares.", "zero_of_the_shifts": "The blank only adds HfO₂ to HfO₂, which should shift nothing, yet its vacuum step lies 0.26 ± 0.05 V from that of the stack with no layer, for an unknown cause. So the zero of these shifts is unsure by about that much, and those from the blank were mostly more negative than the measured ones.", "threshold_shift_of_all_cells_V": {"mean": -1.174, "standard_error": 0.09, "cells": 127, "mean_from_the_stack_with_no_layer": -0.912}, "r2SCAN": {"vacuum_step_hafnia_less_silica_eV": -1.574, "slab_gap_eV": 3.888, "highest_filled_state_shares": {"O": 0.94, "Si": 0.04, "Hf": 0.0, "Sr": 0.01, "Ba": 0.01}, "lowest_empty_state_shares": {"O": 0.39, "Si": 0.0, "Hf": 0.61, "Sr": 0.0, "Ba": 0.0}, "threshold_shift_V": -0.116, "largest_force_left_eV_per_angstrom": 0.088, "dopants": {"Ba": {"effective_coordination_number": 6.11, "oxygen_bond_angstrom": 2.702, "share_of_its_oxygens_on_Si": 0.42, "share_of_its_oxygens_on_Hf": 0.58}, "Sr": {"effective_coordination_number": 5.92, "oxygen_bond_angstrom": 2.599, "share_of_its_oxygens_on_Si": 0.67, "share_of_its_oxygens_on_Hf": 0.33}}, "Si_O_Si_bridges": 44, "oxygens_on_one_Si": 8, "O_O_bonds": 0}, "structure_from_the_learned_potentials": {"cell_angstrom": [10.5, 10.5, 29.0], "elements": "O O O O O O O O O Si O O Si Si O Si Si Si O O O O O O O Si O O O O O Si O O O O O O O O O O Si Si Si O Si O O O Si O O O Si Si O O Si Si Si O Si O Si Si O O Si O Si Si O Hf O O O O O O O Hf Hf O O O Hf Hf O Hf O O O Hf Hf O Hf O O O Hf O O O O O O Hf O O O O Hf O O Hf O Hf Hf O O O O Hf O Hf O O O O O Hf O Hf Hf O Hf Hf O Hf O Hf O O Sr Ba O O Sr O Sr O O Ba Ba Ba O O O Sr", "tags": "1001000100101011101011011101100011011110001100100000001011101111101100002221211212211121211222111111121212112122211111221221121112222212212221221111111111111111", "positions_angstrom": [[4.281, 3.028, 9.07], [7.977, 2.748, 6.883], [0.426, 9.484, 7.465], [3.558, 0.739, 10.048], [2.584, 2.646, 5.755], [4.185, 0.449, 6.216], [9.515, 9.741, 5.278], [1.882, 5.961, 10.007], [2.039, 4.202, 7.781], [7.746, 1.691, 8.078], [10.338, 1.012, 10.881], [6.371, 1.012, 7.621], [2.988, 1.984, 9.21], [0.568, 9.525, 5.839], [3.072, 5.132, 12.286], [5.097, 4.476, 9.376], [1.966, 6.212, 11.644], [9.56, 9.828, 8.253], [6.167, 10.154, 10.39], [1.297, 8.131, 5.341], [8.737, 5.75, 10.287], [4.048, 8.661, 10.354], [8.597, 4.931, 5.641], [10.079, 9.271, 12.408], [7.474, 1.882, 9.727], [2.676, 0.891, 13.339], [0.085, 3.268, 6.253], [8.573, 5.474, 12.859], [5.266, 4.771, 10.952], [8.351, 9.051, 7.497], [9.152, 0.88, 8.083], [5.559, 10.349, 6.874], [6.347, 1.925, 14.465], [0.409, 5.788, 12.0], [2.138, 6.81, 7.517], [1.792, 2.688, 10.109], [9.61, 9.302, 9.798], [5.762, 1.944, 11.82], [2.161, 7.513, 12.524], [9.245, 4.48, 8.225], [2.243, 1.184, 7.908], [7.773, 6.522, 7.592], [9.504, 5.047, 11.621], [3.144, 9.887, 10.841], [9.147, 3.828, 6.717], [1.614, 5.299, 5.458], [5.39, 2.479, 13.308], [8.038, 7.598, 5.256], [1.598, 0.23, 5.505], [6.657, 4.666, 8.852], [1.607, 3.85, 6.263], [4.051, 5.562, 8.775], [10.165, 6.702, 6.621], [6.602, 9.758, 5.734], [6.883, 0.99, 11.014], [1.216, 6.734, 6.182], [1.482, 1.87, 12.637], [5.316, 6.638, 13.017], [5.511, 8.85, 9.613], [2.69, 1.112, 6.338], [4.713, 5.304, 12.368], [1.582, 9.603, 10.617], [0.051, 9.904, 11.033], [6.451, 7.611, 9.83], [0.682, 2.33, 11.238], [8.066, 5.465, 8.773], [3.856, 1.962, 13.746], [7.757, 0.327, 12.189], [8.619, 6.443, 6.219], [5.19, 9.317, 8.106], [2.451, 5.576, 8.529], [8.099, 9.102, 5.885], [5.54, 4.035, 21.927], [4.07, 7.536, 23.314], [2.774, 2.289, 23.689], [9.197, 8.787, 18.914], [5.216, 9.285, 23.74], [7.212, 2.21, 19.9], [9.396, 3.316, 18.371], [8.069, 4.037, 21.737], [1.428, 4.213, 18.036], [6.656, 5.785, 22.218], [1.405, 2.288, 22.215], [7.316, 10.351, 17.703], [1.564, 5.855, 20.058], [6.808, 7.579, 17.949], [1.407, 9.287, 22.212], [5.262, 5.708, 17.997], [10.468, 2.285, 23.741], [5.389, 9.288, 18.129], [9.269, 5.886, 19.26], [2.775, 9.29, 23.687], [2.773, 5.791, 23.688], [4.07, 0.535, 23.317], [2.795, 4.257, 19.58], [6.766, 5.783, 20.119], [3.035, 0.433, 19.626], [9.262, 6.811, 16.656], [4.131, 7.59, 17.891], [5.249, 4.105, 13.423], [8.268, 8.56, 16.662], [2.82, 7.537, 21.73], [4.073, 9.168, 19.824], [5.214, 5.785, 23.74], [1.555, 9.353, 20.07], [8.024, 5.788, 23.694], [4.684, 0.72, 18.59], [0.547, 2.314, 18.034], [0.29, 4.038, 21.928], [6.876, 9.272, 20.1], [0.291, 7.538, 21.927], [10.468, 9.287, 23.74], [9.32, 7.537, 23.32], [1.854, 0.501, 17.977], [1.966, 2.32, 19.949], [8.027, 4.158, 19.455], [1.35, 7.697, 18.094], [0.334, 6.008, 17.684], [4.068, 4.035, 23.318], [8.07, 0.537, 21.735], [9.928, 0.757, 18.957], [8.026, 2.289, 23.695], [8.071, 7.536, 21.736], [0.447, 9.561, 18.232], [4.887, 5.689, 16.073], [6.657, 2.287, 22.22], [7.726, 8.37, 14.795], [10.018, 9.563, 16.396], [6.894, 4.485, 17.851], [2.819, 0.537, 21.731], [5.542, 0.537, 21.928], [9.322, 0.536, 23.318], [0.291, 0.537, 21.924], [1.405, 5.789, 22.214], [7.972, 7.377, 19.665], [5.216, 2.286, 23.744], [6.658, 9.287, 22.217], [8.054, 0.387, 19.528], [5.544, 7.536, 21.927], [9.32, 4.036, 23.321], [8.025, 9.289, 23.693], [2.891, 7.535, 19.572], [2.817, 4.037, 21.733], [10.467, 5.787, 23.742], [6.902, 5.77, 14.665], [5.97, 2.198, 17.042], [3.467, 10.296, 12.4], [4.14, 3.917, 18.109], [10.217, 0.723, 14.487], [5.16, 9.522, 16.188], [7.929, 8.072, 11.499], [0.553, 2.31, 16.128], [2.003, 0.098, 14.523], [10.472, 7.327, 14.106], [3.43, 7.801, 15.254], [2.684, 3.938, 15.589], [1.31, 5.993, 15.94], [4.073, 5.863, 19.737], [10.047, 3.491, 11.452], [6.106, 10.024, 13.948]]}, "structure_after_r2SCAN": {"cell_angstrom": [10.5, 10.5, 29.0], "elements": "O O O O O O O O O Si O O Si Si O Si Si Si O O O O O O O Si O O O O O Si O O O O O O O O O O Si Si Si O Si O O O Si O O O Si Si O O Si Si Si O Si O Si Si O O Si O Si Si O Hf O O O O O O O Hf Hf O O O Hf Hf O Hf O O O Hf Hf O Hf O O O Hf O O O O O O Hf O O O O Hf O O Hf O Hf Hf O O O O Hf O Hf O O O O O Hf O Hf Hf O Hf Hf O Hf O Hf O O Sr Ba O O Sr O Sr O O Ba Ba Ba O O O Sr", "tags": "1001000100101011101011011101100011011110001100100000001011101111101100002221211212211121211222111111121212112122211111221221121112222212212221221111111111111111", "positions_angstrom": [[4.309, 3.004, 8.966], [7.977, 2.748, 6.883], [0.426, 9.484, 7.465], [3.563, 0.747, 10.026], [2.584, 2.646, 5.755], [4.185, 0.449, 6.216], [9.515, 9.741, 5.278], [1.82, 5.915, 9.976], [2.039, 4.202, 7.781], [7.746, 1.691, 8.078], [10.418, 1.023, 10.797], [6.371, 1.012, 7.621], [3.012, 1.99, 9.169], [0.568, 9.525, 5.839], [3.0, 5.147, 12.278], [5.093, 4.449, 9.325], [1.898, 6.202, 11.588], [9.56, 9.828, 8.253], [6.263, 10.115, 10.423], [1.297, 8.131, 5.341], [8.742, 5.771, 10.265], [4.094, 8.69, 10.37], [8.597, 4.931, 5.641], [10.056, 9.334, 12.303], [7.461, 1.946, 9.691], [2.551, 0.898, 13.287], [0.085, 3.268, 6.253], [8.503, 5.413, 12.799], [5.189, 4.671, 10.909], [8.351, 9.051, 7.497], [9.152, 0.88, 8.083], [5.559, 10.349, 6.874], [6.368, 1.867, 14.222], [0.37, 5.754, 12.004], [2.138, 6.81, 7.517], [1.83, 2.745, 10.032], [9.583, 9.286, 9.771], [5.641, 1.885, 11.681], [2.094, 7.57, 12.337], [9.245, 4.48, 8.225], [2.243, 1.184, 7.908], [7.773, 6.522, 7.592], [9.472, 5.02, 11.59], [3.116, 9.883, 10.778], [9.147, 3.828, 6.717], [1.614, 5.299, 5.458], [5.323, 2.441, 13.174], [8.038, 7.598, 5.256], [1.598, 0.23, 5.505], [6.657, 4.666, 8.852], [1.607, 3.85, 6.263], [4.051, 5.562, 8.775], [10.165, 6.702, 6.621], [6.602, 9.758, 5.734], [6.901, 1.045, 10.956], [1.216, 6.734, 6.182], [1.518, 2.006, 12.535], [5.275, 6.614, 12.864], [5.545, 8.849, 9.606], [2.69, 1.112, 6.338], [4.656, 5.268, 12.298], [1.577, 9.571, 10.463], [0.071, 9.907, 10.93], [6.448, 7.586, 9.81], [0.711, 2.377, 11.136], [8.066, 5.465, 8.773], [3.828, 1.87, 13.718], [7.847, 0.558, 12.139], [8.619, 6.443, 6.219], [5.19, 9.317, 8.106], [2.451, 5.576, 8.529], [8.099, 9.102, 5.885], [5.058, 4.134, 21.34], [3.589, 7.635, 22.727], [2.293, 2.388, 23.102], [8.762, 8.911, 18.403], [4.735, 9.384, 23.153], [6.759, 2.312, 19.31], [8.975, 3.454, 17.806], [7.588, 4.136, 21.15], [1.036, 4.238, 17.5], [6.175, 5.884, 21.631], [0.924, 2.388, 21.628], [6.916, 10.456, 17.176], [1.064, 5.956, 19.42], [6.407, 7.656, 17.392], [0.926, 9.386, 21.625], [4.84, 5.795, 17.545], [9.987, 2.384, 23.154], [4.987, 9.376, 17.645], [8.835, 5.956, 18.824], [2.294, 9.389, 23.1], [2.292, 5.891, 23.101], [3.589, 0.634, 22.73], [2.358, 4.326, 19.03], [6.28, 5.884, 19.517], [2.567, 0.535, 19.052], [8.871, 6.924, 16.267], [3.756, 7.685, 17.393], [5.152, 4.051, 13.338], [7.826, 8.689, 16.144], [2.339, 7.636, 21.143], [3.614, 9.278, 19.303], [4.734, 5.884, 23.153], [1.096, 9.466, 19.504], [7.543, 5.887, 23.107], [4.222, 0.783, 18.019], [0.103, 2.404, 17.442], [-0.192, 4.137, 21.341], [6.4, 9.363, 19.514], [-0.19, 7.637, 21.34], [9.987, 9.386, 23.153], [8.84, 7.636, 22.733], [1.403, 0.607, 17.407], [1.504, 2.399, 19.41], [7.59, 4.253, 18.879], [0.926, 7.828, 17.536], [-0.049, 6.063, 17.304], [3.588, 4.134, 22.731], [7.589, 0.636, 21.148], [9.485, 0.871, 18.386], [7.545, 2.388, 23.108], [7.59, 7.635, 21.149], [0.006, 9.665, 17.663], [4.486, 5.714, 15.639], [6.176, 2.386, 21.633], [7.46, 8.361, 14.259], [9.564, 9.673, 15.858], [6.532, 4.636, 17.237], [2.338, 0.637, 21.144], [5.061, 0.636, 21.341], [8.841, 0.635, 22.731], [-0.19, 0.636, 21.337], [0.924, 5.888, 21.627], [7.555, 7.465, 19.093], [4.735, 2.385, 23.157], [6.177, 9.386, 21.63], [7.638, 0.484, 18.974], [5.063, 7.635, 21.34], [8.839, 4.136, 22.734], [7.544, 9.389, 23.106], [2.446, 7.656, 19.002], [2.336, 4.136, 21.146], [9.986, 5.886, 23.155], [6.814, 5.693, 14.631], [5.535, 2.294, 16.575], [3.351, 10.283, 12.354], [3.778, 3.97, 17.678], [9.773, 0.831, 13.921], [4.932, 9.541, 15.675], [7.887, 7.963, 11.525], [0.084, 2.446, 15.553], [1.717, 0.128, 14.359], [10.259, 7.454, 13.972], [3.249, 7.815, 14.719], [2.273, 4.013, 15.034], [0.958, 6.025, 15.588], [3.576, 5.969, 19.228], [10.03, 3.485, 11.348], [5.83, 10.02, 13.496]]}, "run_times": ["melt and quench of 2 cells with the learned potential PET-MAD, 64 runs (160 atoms): 2,020 to 5,320 s each on 4 vCPUs (AMD EPYC, Intel Xeon).", "r²SCAN relaxation, 127 runs (160 atoms): 115 to 1,219 s each on 16 vCPUs (AMD EPYC, Intel Xeon).", "HSE06 single point, 4 runs (160 atoms): 393 to 486 s each on 16 vCPUs (AMD EPYC)."]}